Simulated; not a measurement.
{"formula": "Co2PdGa3", "space_group": "P4/mmm", "property": "electric field gradients and quadrupole couplings", "method": {"name": "r²SCAN", "program": "our DFT code", "known_error": "In our tests on 74 crystals, none a known magnet or with a U, 83 quadrupole couplings lay typically 10% from the measured ones, but small ones can be far off, and in four salts with nearly degenerate d orbitals Fe's Mössbauer splittings were mostly 1.6 to 3 times too large."}, "notes": ["The gradients are for atoms at rest. Vzz is the tensor's principal value of largest size. A coupling is the size of eQVzz/h, for the isotope's tabulated quadrupole moment Q (Stone, IAEA, INDC(NDS)-0833, 2021). A site's number counts its element's sites in the structure's order.", "The gradient at Pd is what is left of large parts that cancel. In our repeats of gradients over 0.3 × 10²¹ V/m² that passed our other checks, our DFT code's and VASP's sizes differed by over a quarter at 3 of 36 sites of Pd and 12 of 55 of Pt.", "The gradients are those of the magnetic state, whose order, uneven filling of the orbitals or slight distortion can give a site a gradient or an asymmetry that the structure's symmetry forbids. Where it makes a site's atoms differ, the largest is given. An NQR line leaves out the hyperfine field of that order, which would split it.", "The remaining notes are on the crystal's structure and ground state.", "r²SCAN puts the magnetic metals Cr, Fe and Co too low in energy beside many of their compounds, so one that has been made can seem unstable, most of all where that element is among its competing phases.", "r²SCAN can give a metal moments that are too large, or that the real one lacks, and can choose the wrong order."], "caution": "Some of these results are doubtful; see the notes after them.", "values": {"sites": {"Co": {"Vzz_1e21_V_per_m2": 0.59, "asymmetry": 0.0, "isotope": "59Co", "quadrupole_coupling_size_MHz": 6.02, "highest_NQR_line_MHz": 1.29}, "Pd": {"Vzz_1e21_V_per_m2": 0.66, "asymmetry": 0.0, "isotope": "105Pd", "quadrupole_coupling_size_MHz": 10.5, "highest_NQR_line_MHz": 3.15}, "Ga1": {"Vzz_1e21_V_per_m2": 0.12, "asymmetry": 0.0, "Vzz_axis": "along c (towards a neighbouring Ga)", "isotope": "69Ga", "quadrupole_coupling_size_MHz": 0.493, "highest_NQR_line_MHz": 0.247}, "Ga2": {"Vzz_1e21_V_per_m2": 0.82, "asymmetry": 0.0, "Vzz_axis": "along c (towards a neighbouring Ga)", "isotope": "69Ga", "quadrupole_coupling_size_MHz": 3.41, "highest_NQR_line_MHz": 1.7}}}, "structure": {"cell": {"a": 2.929, "c": 8.836}, "sites": [["Co", "2g", 0, 0, 0.3395], ["Pd", "1a", 0, 0, 0], ["Ga", "1d", 0.5, 0.5, 0.5], ["Ga", "2h", 0.5, 0.5, 0.1887]], "relaxed_in": "r²SCAN", "starting_structure": "a calculated one from the Alexandria database"}, "ground_state": {"method": "r²SCAN", "program": "our DFT code", "energy_above_hull_meV_per_atom": 41, "magnetic_order": "ferromagnetic"}, "notes_on_the_results": {"notes": ["At Ga1, a coarser mesh of k-points changes the gradient by 17%.", "By Löwdin's projections, Ga1's p orbital along the axis of Vzz holds 0.79 electrons, and the two across it 0.82 each on average; Ga2's p orbital along the axis of Vzz holds 0.78 electrons, and the two across it 0.79 each on average. These counts move charge from anions to cations, so they compare only between sites with like neighbours, and to about 0.03 electron. In our tests an imbalance of under 0.2 electron followed the gradient poorly.", "At Co and Pd, a coarser mesh of k-points may change the gradient by up to a quarter, or by 0.04 × 10²¹ V/m² where it is small."]}, "run_times": {"this_property": ["Our DFT code, r²SCAN single point with electric field gradients (6 atoms, 5,292 k-points, spin-polarised): 53 s on 16 vCPUs (AMD EPYC).", "Our DFT code, r²SCAN single point with electric field gradients (6 atoms, 2,250 k-points, spin-polarised): 1.8 min on 4 vCPUs (AMD EPYC).", "Our DFT code, r²SCAN single point (6 atoms, 1,152 k-points, spin-polarised): 68 s on 4 vCPUs (AMD EPYC).", "Together these used 26 vCPU-minutes."]}}